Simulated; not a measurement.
{"material": "amorphous Ga₀.₉Be₀.₁O₁.₄₅ on GaN", "family": "amorphous insulators on GaN and silicon carbide", "design": {"channel": "GaN", "host": "Ga", "guest": "Be", "share": 0.1, "nitrogen": 0}, "what": "one cell of amorphous Ga₀.₉Be₀.₁O₁.₄₅", "formula": "Be5Ga46O74", "method": "Quenched from the melt with the learned potential PET-MAD, which also gave the vibrations, and relaxed with its cell in r²SCAN (our DFT code). The gap with vibrations is from one snapshot, so its difference from the gap at rest is noisy. A gap is at Γ. It passes over one filled level for every 20 anions, and up to as many empty ones that are spread over fewer than ten atoms. The optical permittivity is from r²SCAN in VASP.", "check_against_measurements": {"summary": "Barriers for holes were compared with 18 photoemission values from three groups, mostly of simple oxides on GaN. A change of insulator within one group's values was 0.63 eV off, against 1.03 eV for predicting no change, but among the metal oxides alone it was hardly better than predicting no change. Barriers for electrons failed the same check (1.6 eV off, no better than no change), and oxynitrides, the interface's own dipole and the other properties are unchecked.", "properties": {"barrier for holes": {"bar": "missed, with an error in a change of 0.63 eV, where 0.5 was allowed and predicting no change gives 1.03", "least_change_taken_as_resolved": "0.65 eV"}}, "failed": {"barrier for electrons": "an error in a change of 1.63 eV, against a bar of 0.50 and 1.60 for predicting no change"}}, "known_limit": "Against 12 measured cases on GaN and SiC, ten of this method's conduction edges were within about 0.8 eV, as often high as low. MgO's was about 3 eV too low, and that of an oxide of Al and Ti 1.5 eV too high. So a change in the barrier for electrons between insulators was no better than predicting none.", "caveats": ["By our own rule, a cell is partly crystallised if its cations' strongest Bragg peak is over half a perfect crystal's. Glassy ones have 0.15 to 0.4 of it, and some lie between.", "The hybrid's gaps of these glasses can miss those of real films by about 2 eV either way. Silica's is 9.9 eV against a measured 8.9 (Afanas'ev and Stesmans, 2000), and MgO's barriers on GaN are 2.3 eV for holes and 0.1 for electrons, against a measured 1.2 and 2.8 (Supardan and colleagues, 2019)."], "quench_ps": 15.0, "partly_crystallised": false, "density_g_cm3": 4.92, "optical_permittivity_zz": 3.398, "gap_ev": {"r2scan": 2.713, "hse06": 3.891, "dielectric_dependent_pbe0": 5.083, "dielectric_dependent_pbe0_with_vibrations": 4.751}, "cations": {"Be": {"anions_around": 3.8, "median_bond_angstrom": 1.624}, "Ga": {"anions_around": 4.391, "median_bond_angstrom": 1.871}}, "largest_force_left_ev_angstrom": 0.057, "structure_from_learned_potential": {"lattice_angstrom": [[11.456, 0.0, 0.0], [0.0, 11.456, 0.0], [0.0, 0.0, 11.456]], "sites_fractional": [["Ga", 0.8273, 0.6759, 0.732], ["O", 0.498, 0.2349, 0.8092], ["O", 0.9618, 0.3139, 0.38], ["O", 0.121, 0.9891, 0.3847], ["Ga", 0.3618, 0.2585, 0.722], ["Be", 0.0418, 0.6121, 0.3576], ["O", 0.2623, 0.6029, 0.9277], ["Ga", 0.5991, 0.3572, 0.8606], ["Ga", 0.341, 0.2349, 0.4362], ["Ga", 0.7336, 0.8137, 0.3305], ["Ga", 0.0761, 0.3787, 0.2855], ["O", 0.7267, 0.0593, 0.083], ["O", 0.6663, 0.8775, 0.2029], ["O", 0.7405, 0.2331, 0.2661], ["O", 0.7517, 0.6557, 0.3383], ["Ga", 0.5019, 0.3934, 0.1021], ["Ga", 0.2166, 0.4729, 0.4924], ["O", 0.3511, 0.3976, 0.4395], ["Ga", 0.1584, 0.2872, 0.8621], ["Ga", 0.3269, 0.6919, 0.6589], ["O", 0.6901, 0.6411, 0.8121], ["Ga", 0.005, 0.2383, 0.0862], ["O", 0.4295, 0.5832, 0.7239], ["O", 0.8473, 0.8991, 0.4057], ["O", 0.6247, 0.3149, 0.0282], ["O", 0.4118, 0.2522, 0.13], ["O", 0.5766, 0.0985, 0.2407], ["Ga", 0.8087, 0.3568, 0.3359], ["O", 0.5574, 0.4486, 0.2544], ["O", 0.2139, 0.6143, 0.5623], ["Ga", 0.9085, 0.5118, 0.1163], ["O", 0.1801, 0.7392, 0.7299], ["O", 0.019, 0.1, 0.5851], ["Ga", 0.1672, 0.1075, 0.2799], ["O", 0.5209, 0.7013, 0.275], ["O", 0.0305, 0.8461, 0.5602], ["O", 0.3558, 0.4813, 0.1425], ["O", 0.9881, 0.6046, 0.2192], ["O", 0.571, 0.8754, 0.9788], ["Ga", 0.3202, 0.6232, 0.0805], ["Ga", 0.427, 0.1017, 0.1958], ["O", 0.2357, 0.1719, 0.7778], ["O", 0.0043, 0.1314, 0.2057], ["Ga", 0.8077, 0.5799, 0.472], ["Ga", 0.0696, 0.6913, 0.6019], ["Ga", 0.7107, 0.9516, 0.9633], ["Ga", 0.9396, 0.8335, 0.9249], ["Be", 0.9964, 0.0746, 0.88], ["Be", 0.6352, 0.1742, 0.3383], ["Ga", 0.278, 0.8863, 0.0988], ["O", 0.6342, 0.6477, 0.0919], ["O", 0.3956, 0.7837, 0.5277], ["O", 0.2438, 0.3658, 0.9677], ["O", 0.0942, 0.7386, 0.3518], ["O", 0.071, 0.1769, 0.9528], ["O", 0.5454, 0.2666, 0.4173], ["Ga", 0.3557, 0.4926, 0.8498], ["O", 0.9724, 0.5976, 0.7071], ["O", 0.8593, 0.2655, 0.0251], ["Ga", 0.7389, 0.3462, 0.6449], ["Ga", 0.4161, 0.9138, 0.6229], ["O", 0.0728, 0.9864, 0.7955], ["O", 0.7889, 0.4639, 0.2148], ["O", 0.898, 0.3383, 0.6188], ["O", 0.5371, 0.016, 0.6381], ["Ga", 0.5699, 0.1613, 0.5524], ["Ga", 0.6562, 0.5746, 0.233], ["O", 0.2566, 0.8754, 0.9296], ["Ga", 0.0676, 0.7368, 0.1818], ["Ga", 0.1757, 0.7345, 0.888], ["O", 0.5967, 0.4173, 0.6822], ["O", 0.1119, 0.3849, 0.5817], ["O", 0.7353, 0.6388, 0.6028], ["O", 0.0193, 0.366, 0.8269], ["Ga", 0.5128, 0.7255, 0.4323], ["O", 0.1389, 0.5039, 0.3548], ["Ga", 0.0195, 0.2552, 0.5275], ["O", 0.7403, 0.4284, 0.4645], ["Ga", 0.1611, 0.0483, 0.5293], ["Ga", 0.237, 0.0084, 0.7983], ["O", 0.6843, 0.0466, 0.8372], ["Ga", 0.5429, 0.7916, 0.13], ["Ga", 0.0028, 0.4429, 0.6865], ["O", 0.0541, 0.7476, 0.992], ["O", 0.6683, 0.0888, 0.4448], ["Ga", 0.7336, 0.9609, 0.5114], ["O", 0.021, 0.3918, 0.1339], ["Ga", 0.0099, 0.8683, 0.3896], ["Be", 0.6569, 0.0094, 0.1852], ["O", 0.4016, 0.0133, 0.851], ["Ga", 0.8825, 0.2809, 0.8649], ["O", 0.1784, 0.1999, 0.4591], ["Ga", 0.5859, 0.5758, 0.6662], ["O", 0.3326, 0.115, 0.3258], ["O", 0.948, 0.9862, 0.9802], ["O", 0.177, 0.0039, 0.1429], ["O", 0.226, 0.7387, 0.1482], ["Ga", 0.2754, 0.3387, 0.1163], ["O", 0.4177, 0.8089, 0.7476], ["O", 0.8096, 0.9867, 0.647], ["Ga", 0.727, 0.2203, 0.1044], ["O", 0.4885, 0.4546, 0.9358], ["O", 0.8907, 0.1338, 0.8043], ["O", 0.416, 0.9494, 0.1442], ["O", 0.86, 0.5664, 0.9797], ["Ga", 0.5358, 0.0784, 0.7943], ["O", 0.965, 0.6048, 0.4768], ["O", 0.1856, 0.2717, 0.2304], ["O", 0.9723, 0.8652, 0.2097], ["Be", 0.7744, 0.093, 0.734], ["O", 0.2673, 0.9825, 0.6317], ["O", 0.4076, 0.1986, 0.5807], ["Ga", 0.9673, 0.9505, 0.671], ["O", 0.9104, 0.811, 0.7678], ["Ga", 0.5159, 0.4296, 0.4132], ["O", 0.2828, 0.3927, 0.7485], ["O", 0.6921, 0.1923, 0.6563], ["Ga", 0.0125, 0.9916, 0.1257], ["O", 0.7564, 0.3627, 0.8157], ["Ga", 0.7311, 0.657, 0.9673], ["Ga", 0.4302, 0.8542, 0.902], ["O", 0.7907, 0.8117, 0.9773], ["O", 0.4179, 0.7419, 0.0355], ["O", 0.5328, 0.5726, 0.495], ["O", 0.633, 0.8372, 0.4606]]}, "structure_after_r2scan": {"lattice_angstrom": [[11.53, 0.044, -0.098], [0.044, 11.443, 0.074], [-0.098, 0.074, 11.349]], "sites_fractional": [["Ga", 0.828, 0.6732, 0.7341], ["O", 0.4991, 0.2343, 0.8099], ["O", 0.9624, 0.3146, 0.3785], ["O", 0.1219, 0.9866, 0.3845], ["Ga", 0.3618, 0.2594, 0.7231], ["Be", 0.0423, 0.6107, 0.3587], ["O", 0.2651, 0.6051, 0.9262], ["Ga", 0.5998, 0.357, 0.8585], ["Ga", 0.337, 0.2343, 0.4368], ["Ga", 0.7335, 0.8108, 0.3333], ["Ga", 0.0769, 0.3786, 0.2851], ["O", 0.7311, 0.058, 0.0868], ["O", 0.6637, 0.8787, 0.2062], ["O", 0.7412, 0.2319, 0.2685], ["O", 0.7516, 0.6529, 0.3383], ["Ga", 0.5025, 0.391, 0.1001], ["Ga", 0.2174, 0.4716, 0.4966], ["O", 0.3497, 0.3971, 0.4385], ["Ga", 0.1567, 0.2841, 0.8638], ["Ga", 0.3263, 0.6943, 0.6579], ["O", 0.6873, 0.645, 0.8099], ["Ga", 0.007, 0.2397, 0.0863], ["O", 0.4317, 0.5863, 0.7228], ["O", 0.8468, 0.8982, 0.4055], ["O", 0.6252, 0.3125, 0.0279], ["O", 0.4109, 0.2527, 0.1285], ["O", 0.5766, 0.1019, 0.2366], ["Ga", 0.8092, 0.3562, 0.3356], ["O", 0.558, 0.448, 0.2532], ["O", 0.214, 0.6141, 0.5631], ["Ga", 0.9081, 0.5135, 0.1148], ["O", 0.18, 0.7411, 0.7285], ["O", 0.0172, 0.0993, 0.5823], ["Ga", 0.1675, 0.1067, 0.2801], ["O", 0.5194, 0.7016, 0.2743], ["O", 0.0284, 0.8458, 0.5602], ["O", 0.3569, 0.4811, 0.1419], ["O", 0.9876, 0.6055, 0.2189], ["O", 0.5715, 0.8785, 0.9801], ["Ga", 0.3225, 0.6246, 0.081], ["Ga", 0.4262, 0.1017, 0.196], ["O", 0.2355, 0.1734, 0.7778], ["O", 0.0058, 0.1313, 0.2068], ["Ga", 0.8108, 0.5764, 0.4728], ["Ga", 0.0697, 0.6907, 0.6025], ["Ga", 0.7118, 0.9523, 0.9663], ["Ga", 0.9378, 0.8308, 0.9269], ["Be", 0.9966, 0.0738, 0.8791], ["Be", 0.6343, 0.1753, 0.3378], ["Ga", 0.277, 0.8876, 0.0999], ["O", 0.6331, 0.6498, 0.0915], ["O", 0.3961, 0.7859, 0.5264], ["O", 0.2425, 0.367, 0.9649], ["O", 0.0951, 0.7368, 0.354], ["O", 0.0718, 0.1738, 0.9546], ["O", 0.5465, 0.2677, 0.4168], ["Ga", 0.3569, 0.4951, 0.8467], ["O", 0.974, 0.5969, 0.7087], ["O", 0.8604, 0.2645, 0.0253], ["Ga", 0.7387, 0.3474, 0.642], ["Ga", 0.415, 0.9153, 0.6229], ["O", 0.0726, 0.988, 0.7944], ["O", 0.7893, 0.4639, 0.2124], ["O", 0.8987, 0.3375, 0.6202], ["O", 0.5361, 0.0154, 0.6396], ["Ga", 0.5691, 0.1608, 0.5525], ["Ga", 0.6563, 0.5728, 0.2323], ["O", 0.2548, 0.8778, 0.9293], ["Ga", 0.0707, 0.736, 0.1825], ["Ga", 0.1753, 0.7364, 0.8875], ["O", 0.5957, 0.4169, 0.6806], ["O", 0.1112, 0.3831, 0.5828], ["O", 0.7389, 0.6315, 0.6034], ["O", 0.019, 0.3655, 0.829], ["Ga", 0.5119, 0.7264, 0.4322], ["O", 0.1385, 0.5024, 0.3564], ["Ga", 0.0179, 0.2555, 0.5283], ["O", 0.7429, 0.4262, 0.4653], ["Ga", 0.1585, 0.0474, 0.5294], ["Ga", 0.2363, 0.0092, 0.7992], ["O", 0.6851, 0.0479, 0.838], ["Ga", 0.5423, 0.7937, 0.1314], ["Ga", 0.0035, 0.4426, 0.686], ["O", 0.0557, 0.7454, 0.9926], ["O", 0.664, 0.0857, 0.4443], ["Ga", 0.7333, 0.9587, 0.5116], ["O", 0.0208, 0.3938, 0.1316], ["Ga", 0.0096, 0.8676, 0.3882], ["Be", 0.6571, 0.0104, 0.1868], ["O", 0.4014, 0.0148, 0.8525], ["Ga", 0.8825, 0.2815, 0.8637], ["O", 0.1769, 0.1989, 0.4577], ["Ga", 0.5864, 0.5759, 0.6663], ["O", 0.3329, 0.1151, 0.3261], ["O", 0.9476, 0.9843, 0.9783], ["O", 0.1762, 0.0042, 0.1428], ["O", 0.2284, 0.7386, 0.1499], ["Ga", 0.2758, 0.3408, 0.1157], ["O", 0.4149, 0.8104, 0.7491], ["O", 0.8098, 0.9877, 0.6478], ["Ga", 0.7301, 0.219, 0.1052], ["O", 0.489, 0.4539, 0.9345], ["O", 0.8907, 0.1349, 0.8035], ["O", 0.4147, 0.9497, 0.1451], ["O", 0.8575, 0.5698, 0.9768], ["Ga", 0.5356, 0.0774, 0.7964], ["O", 0.9664, 0.6033, 0.4772], ["O", 0.1854, 0.2725, 0.2284], ["O", 0.9744, 0.8647, 0.2091], ["Be", 0.7741, 0.0939, 0.7343], ["O", 0.2663, 0.9827, 0.6328], ["O", 0.4073, 0.1987, 0.5815], ["Ga", 0.9664, 0.9501, 0.6706], ["O", 0.9097, 0.8089, 0.7685], ["Ga", 0.512, 0.4296, 0.412], ["O", 0.2871, 0.3967, 0.7423], ["O", 0.693, 0.1934, 0.6548], ["Ga", 0.0124, 0.9928, 0.1254], ["O", 0.7563, 0.3644, 0.8147], ["Ga", 0.7276, 0.6598, 0.9666], ["Ga", 0.4297, 0.8558, 0.9036], ["O", 0.7905, 0.8115, 0.9798], ["O", 0.4182, 0.7437, 0.0353], ["O", 0.532, 0.5721, 0.4937], ["O", 0.6346, 0.833, 0.4637]]}, "run_times": ["r²SCAN and HSE06 on the channel's crystal in our DFT code (4 atoms): 11 s on 16 vCPUs (Intel Xeon).", "melt, quench and vibrations of the glass with PET-MAD, 6 runs (125 atoms): 1,600 to 3,230 s each on 4 vCPUs (AMD EPYC, Intel Xeon).", "r²SCAN relaxation of the glass in our DFT code, 6 runs (125 atoms): 247 to 411 s each on 16 vCPUs (AMD EPYC, Intel Xeon).", "levels of the glass in our DFT code, once with HSE06 and twice with dielectric-dependent PBE0, 6 runs (125 atoms): 577 to 704 s each on 16 vCPUs (AMD EPYC, Intel Xeon).", "melt and quench of the insulator on the channel with PET-MAD, 10 runs (307 atoms): 766 to 1,980 s each on 16 vCPUs (AMD EPYC, Intel Xeon).", "r²SCAN relaxation of the stack in our DFT code, 10 runs (397 atoms): 268 to 1,470 s each on 16 vCPUs (AMD EPYC, Intel Xeon)."]}